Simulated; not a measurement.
{"formula": "Ca3Pd2Si2", "space_group": "Pbcm", "property": "Bader charges", "method": {"name": "r²SCAN, with Bader's analysis of the density", "program": "our DFT code", "known_error": "In our tests on over 100 crystals, our DFT code's and VASP's mean charges of an element differed by 0.01 e in the median, and by about 0.3 e at most, in perchlorates, where our DFT code's match a calculation with all the electrons."}, "notes": ["Sites are numbered by element in the order of the structure's list, and are given only where an element's atoms differ by 0.05 e or more.", "A Bader charge is not an oxidation state: in a salt it's usually smaller, and in an alloy it also counts how the atoms share the space.", "Our own script averages the atoms' charges, and gives any maximum of the density on a bond between two like atoms of a non-metal or metalloid to those atoms.", "Electrons between the atoms, as in an electride, count as an atom's unless the density has a maximum there."], "structure": {"cell": {"a": 5.632, "b": 8.066, "c": 13.287}, "sites": [["Ca", "4d", 0.1494, 0.2412, 0.25], ["Ca", "8e", 0.3679, 0.6156, 0.6055], ["Pd", "8e", 0.1255, 0.5259, 0.088], ["Si", "4c", 0.1076, 0.25, 0], ["Si", "4d", 0.334, 0.5908, 0.25]], "relaxed_in": "r²SCAN", "starting_structure": "a calculated one from the Alexandria database"}, "values": {"mean_charges_e": {"Ca": 1.36, "Pd": -1.15, "Si": -0.89}, "charges_of_unlike_sites_e": {"Si1": -0.43, "Si2": -1.35}, "mean_basin_volumes_Å3": {"Ca": 14.5, "Pd": 25.8, "Si": 27.9}}, "ground_state": {"method": "r²SCAN", "program": "our DFT code", "energy_above_hull_meV_per_atom": 0, "magnetic_order": "none"}, "run_times": {"this_property": ["Our DFT code, r²SCAN single point with Bader charges (28 atoms, 150 k-points): 35 s on 16 vCPUs (Intel Xeon)."]}}